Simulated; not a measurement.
{"formula": "C14H10MnN6Ni", "space_group": "C2/m", "property": "magnetic ground state among collinear orders", "method": {"name": "r²SCAN+rVV10", "program": "dft", "known_error": "On insulators without a U in our tests, it told rightly whether a magnet has a net moment or is an antiferromagnet in 124 of 135, missed measured ordered moments by 0.4 μB on average, and gave an order to 9 of 22 that really have none. Its competing phases and elements may have used one too. Put on one zero, their energies agreed within 0.13 meV per atom in nine of ten, but about one magnetic run in fifty ended in another state."}, "notes": ["The moments are spins alone, and a site's is that within a sphere whose radius is about 0.4 of its atom's shortest bond.", "Without a U, the gap in r²SCAN+rVV10 of a compound with moments on an open d shell can be several times too narrow."], "caution": "Some of these results are doubtful; see the notes after them.", "structure": {"cell": {"a": 15.488, "b": 7.238, "c": 6.935, "beta": 107.54}, "sites": [["Mn", "2a", 0, 0, 0], ["Ni", "2d", 0, 0.5, 0.5], ["C", "4i", 0.1553, 0, 0.7805], ["C", "4i", 0.2077, 0, 0.1279], ["C", "4i", 0.2427, 0, 0.7666], ["C", "4i", 0.2969, 0, 0.127], ["C", "4i", 0.3153, 0, 0.9433], ["C", "8j", 0.0277, 0.322, 0.341], ["N", "4i", 0.1379, 0, 0.9584], ["N", "8j", 0.0424, 0.21, 0.235], ["H", "4i", 0.097, 0, 0.6461], ["H", "4i", 0.1902, 0, 0.2679], ["H", "4i", 0.2539, 0, 0.6197], ["H", "4i", 0.3512, 0, 0.2694], ["H", "4i", 0.3844, 0, 0.9376]], "relaxed_in": "r²SCAN+rVV10", "starting_structure": "a measured one from the Crystallography Open Database"}, "values": {"magnetic_order": "antiferromagnetic", "kind_of_order_is_decided_in_this_method": true, "net_moment_μB_per_formula_unit": 0.0, "site_moments_μB": {"Mn": [4.16, -4.16]}, "list_of_orders": [{"order": "the ground state's order (spins opposed in all of the Mn–Mn pairs at 6.93 Å, none at 7.24 Å and all at 8.55 Å)", "energy_meV_per_magnetic_atom": -1.2}, {"order": "spins opposed in all of the Mn–Mn pairs at 6.93 Å, none at 7.24 Å and none at 8.55 Å", "energy_meV_per_magnetic_atom": -1.1}, {"order": "spins opposed in all of the Mn–Mn pairs at 6.93 Å, all at 7.24 Å and half at 8.55 Å", "energy_meV_per_magnetic_atom": -1.0}, {"order": "spins opposed in none of the Mn–Mn pairs at 6.93 Å, all at 7.24 Å and half at 8.55 Å", "energy_meV_per_magnetic_atom": -0.3}, {"order": "parallel spins", "energy_meV_per_magnetic_atom": 0}]}, "ground_state": {"method": "r²SCAN+rVV10", "program": "dft", "energy_above_hull_meV_per_atom": 228}, "notes_on_the_results": {"notes": ["By their coarse meshes of k-points, the list's energies can be several meV off.", "Its volume ends 7% smaller than in the measured structure from which it began. The calculation leaves out thermal and zero-point expansion.", "Spins are opposed in all of the Mn–Mn pairs at 6.93 Å and in none at 7.24 Å. With its spins parallel, the net moment is 5.00 μB per formula unit, which counts the spin outside the spheres too.", "This is the lowest state found from six collinear starts. The list's distances and energies, per Mn, are from rougher runs with fewer k-points, on the structure relaxed from parallel spins. With the full k-points, and relaxed only where that promised a gain, this state lies 1.2 meV per Mn below parallel spins. Relaxing this order promised next to no gain, so its structure is the one to which the parallel start relaxed. The list leaves out further states, from −0.3 up.", "Other spin states of Mn were relaxed from the one that is given, of a net 5 μB per Mn, with any net moment held. They kept its symmetry, so another distortion could lower them. The state of 3 μB lies 861 meV per Mn higher. Holding a net 1 μB per Mn in place of 5 costs 1.7 eV with no atom moved, so that wasn't relaxed."]}}